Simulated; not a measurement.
{"material": "amorphous Al₃₄Hf₃₄Y₃₂ oxynitride with 32% N", "family": "amorphous high-κ oxides", "design": {"base": "Al", "second": "Y", "second_percent": 32, "third": "Hf", "third_percent": 34, "fourth": null, "fourth_percent": 0, "nitrogen": 32}, "nominal_atomic_percent": {"Al": 13.94, "Hf": 13.94, "N": 18.88, "O": 40.13, "Y": 13.12}, "method": "One cell of this glass, which learned potentials quenched from the melt and DFT then relaxed. One cell's values scatter about the glass's. Springs kept the hot anions from pairing. So fast a quench leaves more disorder than a real glass has, and the composition may really crystallise or unmix. VASP then calculated the cells in r²SCAN+rVV10 at one k-point, without spin. A cell counts as relaxed if no force is over 0.15 eV/Å. A learned potential proposes how the ions follow a strain or a field, and directions in which it slides are pinned. That can leave one cell's modulus a fifth too high. The moduli are Voigt's averages, an upper bound. Neighbours are counted within 1.32 times the cation's usual distance to its three nearest anions, and their means are over the cations. The mean bond length averages each kind of bond's median. The formation energy is from the elements' crystals and molecules, whose runs had their own cutoff and k-meshes, with no correction. The electrons' responses are plain r²SCAN's. The spectrum is of independent electrons on a finer mesh, with the empty bands raised by HSE06's shift. Tauc's line is fitted where α is 30,000 to 200,000 per cm, and no gap is given where it ends well below the cells' lowest transitions. The index is at 633 nm, from ε∞ in a finite field, with that spectrum's dispersion.", "check_against_measurements": {"summary": "Against measurements on dense films and bulk glasses of oxides and oxynitrides, this method's mean error, and its root-mean-square error in a change, were: density 1% low and 5% (45 cases); Young's modulus 18% low and 21% (29 cases); index 1% high and 3% (34 cases); dielectric constant κ 3% low and 37% (76 cases); Tauc gap 13% low and 23% (31 cases, and 1 with no value). Over amorphous materials of all sorts, they were 1% high and 2% for 50 bond lengths, and 1% high and 13% for 53 coordination numbers. No formation energy or thermal conductivity was compared.", "properties": {"density": {"bar": "met", "least_change_taken_as_resolved": "12%"}, "Young's modulus": {"bar": "missed, with an error in a change of 21% (23% among films), against a bar of 11% and 64% for predicting no change", "least_change_taken_as_resolved": "26%"}, "refractive index": {"bar": "missed, with an error in a change of 4.1% among films, against a bar of 3.5% and 19% for predicting no change", "least_change_taken_as_resolved": "7%"}, "dielectric constant κ": {"bar": "missed, with an error in a change of 37% (45% among films), against a bar of 15% and 90% for predicting no change", "least_change_taken_as_resolved": "57%"}, "Tauc gap": {"bar": "missed, with an error in a change of 23%, against a bar of 9% and 39% for predicting no change", "least_change_taken_as_resolved": "26%"}, "mean bond length": {"bar": "missed, with an error in a change of 2.7% among films, against a bar of 2% and 22% for predicting no change", "least_change_taken_as_resolved": "4%"}, "mean coordination number": {"bar": "missed, with an error in a change of 13% (15% among films), against a bar of 10% and 69% for predicting no change", "least_change_taken_as_resolved": "17%"}}}, "atoms_in_the_cell": {"Al": 14, "Hf": 14, "N": 19, "O": 40, "Y": 13}, "density_g_per_cm3": 6.444, "youngs_modulus_gpa": 163.19, "mean_coordination": 5.488, "mean_bond_length_angstrom": 2.126, "formation_energy_ev_per_atom": -2.921, "bulk_modulus_gpa": 139.581, "shear_modulus_gpa": 62.518, "failures": [], "structure_from_the_learned_potential": {"cubic_cell_side_angstrom": 10.857, "positions_angstrom": {"Al": [[2.007, 5.166, 10.651], [10.146, 4.557, 10.751], [8.235, 3.527, 6.223], [7.251, 1.593, 4.226], [5.947, 9.866, 2.4], [4.559, 3.241, 10.677], [8.661, 0.798, 6.858], [7.83, 6.661, 3.423], [10.58, 1.451, 4.839], [6.544, 0.894, 0.036], [6.629, 6.727, 7.101], [2.48, 5.986, 5.258], [1.652, 0.06, 2.959], [10.777, 9.499, 7.178]], "Hf": [[1.832, 6.857, 8.263], [9.633, 6.8, 9.216], [10.552, 4.519, 3.603], [3.898, 4.35, 7.736], [0.209, 9.738, 10.157], [9.312, 1.568, 9.513], [7.395, 9.298, 8.663], [2.772, 7.992, 1.774], [1.533, 2.023, 10.625], [2.494, 2.772, 4.891], [9.224, 6.496, 5.993], [2.159, 1.104, 7.526], [5.473, 4.06, 4.724], [8.04, 8.435, 0.956]], "N": [[8.83, 0.916, 5.047], [9.568, 10.628, 8.186], [0.505, 5.664, 9.774], [6.716, 2.716, 5.6], [9.636, 6.504, 3.976], [3.834, 2.712, 6.403], [6.056, 0.269, 3.709], [5.536, 5.629, 8.102], [8.594, 5.284, 10.091], [4.15, 3.227, 3.495], [9.257, 8.578, 10.239], [2.827, 3.604, 0.46], [3.37, 8.157, 8.904], [0.871, 2.099, 6.149], [6.556, 5.276, 3.486], [10.665, 2.947, 9.992], [8.6, 2.509, 7.756], [1.65, 4.63, 4.183], [1.639, 0.328, 9.425]], "O": [[9.945, 8.562, 5.906], [2.686, 0.92, 4.076], [1.77, 8.992, 0.289], [2.122, 5.082, 6.99], [4.284, 5.55, 5.511], [1.465, 10.198, 6.68], [5.027, 2.971, 8.947], [4.334, 9.672, 1.616], [2.068, 0.906, 1.47], [3.161, 5.515, 9.375], [10.2, 0.473, 0.27], [2.13, 7.43, 6.28], [6.77, 8.38, 2.984], [9.294, 9.337, 2.302], [4.456, 6.85, 1.517], [10.588, 2.511, 3.416], [7.121, 10.489, 1.155], [7.127, 10.74, 6.976], [5.764, 4.502, 0.123], [1.771, 9.168, 3.049], [0.083, 0.061, 3.719], [0.415, 8.387, 8.516], [9.708, 4.246, 5.511], [10.568, 6.092, 7.39], [6.306, 0.08, 9.377], [5.999, 8.446, 7.405], [8.239, 7.469, 7.812], [7.242, 7.204, 5.328], [1.885, 6.252, 1.193], [8.062, 6.598, 1.638], [6.545, 8.326, 10.272], [7.743, 2.169, 10.63], [7.724, 2.381, 2.686], [9.932, 4.432, 1.639], [7.765, 5.159, 6.838], [2.171, 2.869, 8.674], [4.803, 8.86, 4.972], [5.01, 1.632, 0.485], [2.91, 6.879, 3.641], [3.934, 0.096, 7.794]], "Y": [[9.276, 0.786, 2.282], [3.603, 9.007, 6.739], [4.969, 6.763, 9.999], [3.557, 10.054, 10.026], [3.195, 4.901, 2.391], [7.528, 4.36, 1.523], [0.301, 3.864, 7.661], [5.068, 7.085, 3.825], [5.569, 1.468, 7.37], [6.831, 9.469, 5.221], [10.641, 8.622, 3.815], [7.098, 4.188, 8.97], [4.262, 1.28, 2.579]]}}, "structure_relaxed_by_dft": {"cubic_cell_side_angstrom": 10.837, "positions_angstrom": {"Al": [[1.999, 5.115, 10.623], [10.098, 4.524, 10.688], [8.212, 3.531, 6.21], [7.215, 1.579, 4.236], [5.918, 9.869, 2.443], [4.509, 3.201, 10.632], [8.675, 0.77, 6.829], [7.791, 6.67, 3.382], [10.564, 1.425, 4.817], [6.635, 1.012, 0.148], [6.634, 6.724, 7.082], [2.463, 5.973, 5.251], [1.63, 0.036, 2.923], [10.825, 9.464, 7.141]], "Hf": [[1.83, 6.809, 8.258], [9.63, 6.792, 9.164], [10.525, 4.506, 3.563], [3.869, 4.323, 7.713], [0.165, 9.736, 10.106], [9.12, 1.516, 9.493], [7.497, 9.294, 8.65], [2.74, 7.95, 1.768], [1.444, 2.009, 10.578], [2.456, 2.777, 4.879], [9.217, 6.467, 5.954], [2.225, 1.11, 7.518], [5.476, 4.064, 4.697], [7.972, 8.458, 0.927]], "N": [[8.806, 0.889, 5.014], [9.617, 10.592, 8.126], [0.508, 5.617, 9.73], [6.698, 2.719, 5.594], [9.594, 6.483, 3.916], [3.787, 2.615, 6.427], [5.996, 0.272, 3.768], [5.512, 5.61, 8.052], [8.562, 5.307, 10.041], [4.141, 3.209, 3.491], [9.162, 8.594, 10.139], [2.788, 3.554, 0.468], [3.329, 8.119, 8.971], [0.86, 2.066, 6.154], [6.511, 5.283, 3.455], [10.551, 2.911, 9.907], [8.551, 2.492, 7.722], [1.634, 4.632, 4.153], [1.632, 0.316, 9.407]], "O": [[9.978, 8.523, 5.878], [2.629, 0.946, 4.028], [1.674, 8.975, 0.324], [2.105, 5.025, 6.941], [4.253, 5.504, 5.484], [1.562, 10.16, 6.71], [5.018, 2.965, 8.915], [4.311, 9.65, 1.658], [2.063, 0.851, 1.418], [3.172, 5.466, 9.36], [10.142, 0.494, 0.243], [2.183, 7.406, 6.309], [6.759, 8.382, 2.989], [9.295, 9.312, 2.23], [4.447, 6.849, 1.51], [10.593, 2.49, 3.395], [7.1, 10.525, 1.237], [7.131, 10.701, 6.968], [5.684, 4.483, 0.146], [1.767, 9.136, 3.048], [0.07, 0.038, 3.697], [0.417, 8.345, 8.505], [9.67, 4.232, 5.467], [10.56, 6.066, 7.354], [7.036, 0.337, 9.429], [6.011, 8.424, 7.425], [8.253, 7.454, 7.754], [7.224, 7.18, 5.299], [1.882, 6.213, 1.172], [7.988, 6.616, 1.596], [6.453, 8.477, 10.25], [7.738, 2.397, 10.767], [7.676, 2.371, 2.705], [9.905, 4.415, 1.601], [7.756, 5.153, 6.831], [2.149, 2.86, 8.685], [4.795, 8.834, 5.009], [4.982, 1.555, 0.402], [2.889, 6.86, 3.63], [4.027, 0.089, 7.949]], "Y": [[9.249, 0.785, 2.287], [3.659, 8.983, 6.825], [4.963, 6.779, 9.967], [3.479, 10.043, 10.125], [3.247, 4.891, 2.348], [7.499, 4.341, 1.494], [0.259, 3.821, 7.678], [5.037, 7.097, 3.832], [5.61, 1.484, 7.34], [6.83, 9.441, 5.227], [10.618, 8.586, 3.772], [7.067, 4.185, 8.965], [4.211, 1.268, 2.551]]}}, "run_times": ["melt and quench on the learned potential PET-MAD-S 1.6 (with VASP's single points, to correct its pressure), 6 runs (98 to 100 atoms): 5,736 to 8,109 s each on 4 vCPUs (AMD EPYC, Intel Xeon).", "r²SCAN+rVV10 relaxation in VASP, 6 runs (98 to 100 atoms): 288 to 606 s each on 16 vCPUs (AMD EPYC, Intel Xeon).", "r²SCAN response to a field in VASP, 4 runs (100 atoms): 1,252 to 1,715 s each on 16 vCPUs (AMD EPYC).", "r²SCAN+rVV10 force constants in VASP, 4 runs (100 atoms): 467 to 869 s each on 16 vCPUs (AMD EPYC, Intel Xeon).", "r²SCAN+rVV10 elastic constants in VASP, 6 runs (98 to 100 atoms): 808 to 1,021 s each on 16 vCPUs (AMD EPYC, Intel Xeon).", "HSE06 levels in VASP, 4 runs (100 atoms): 257 to 301 s each on 16 vCPUs (AMD EPYC).", "r²SCAN optical spectrum in VASP, 4 runs (100 atoms): 788 to 838 s each on 16 vCPUs (AMD EPYC)."]}